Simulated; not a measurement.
{"formula": "Y3Ga2Sn2", "space_group": "Immm", "property": "optical response and colour of a metal", "method": {"name": "r²SCAN", "program": "dft", "known_error": "In our tests on 21 metals, its reflectance near 633 nm missed the measured one by 4 percentage points in the median, but by 19 to 28 in copper, TiN and AuAl₂, and in an earlier test by 38 in VN."}, "notes": ["The spectrum is that of independent particles, without local fields or spin–orbit coupling. The free electrons' damping isn't calculated, but taken as 0.1 eV. The transitions between bands are smeared by 0.1 eV, and their lifetimes, which would smooth peaks and dips, are left out.", "A reflectance is a flat surface's at normal incidence, and the colour is that of its mirror reflection in daylight. They and ε are means over polarisations. The film is free-standing and has that mean ε, and the sunlight is AM1.5G. The sphere is far smaller than the wavelength, and a value for a range is a mean over photon energy.", "The lowest plasmon is taken as the first energy at which ε₁ rises through zero with an ε₂ under 2, or under 5 if that zero is sharp. The strongest peak of energy loss can lie far higher. Over 8 eV ε₁ often grazes zero, so the plasmon can be many eV wide, and another zero could have counted. Its energy hasn't been tested against measurement."], "structure": {"cell": {"a": 4.223, "b": 4.383, "c": 18.776}, "sites": [["Y", "2a", 0, 0, 0], ["Y", "4j", 0.5, 0, 0.1827], ["Ga", "4i", 0, 0, 0.4366], ["Sn", "4j", 0.5, 0, 0.35]], "relaxed_in": "r²SCAN", "starting_structure": "a calculated one from the Alexandria database"}, "values": {"unscreened_plasma_energy_of_free_electrons_eV": 3.31, "least_unscreened_plasma_energy_over_polarisations_eV": 2.72, "polarisation_of_plasmon_and_onset": "along a", "lowest_plasmon_eV": 13.77, "interband_onset_eV": null, "reflectance_percent": {"450 nm": 47, "550 nm": 51, "633 nm": 50, "650 nm": 50}, "permittivity_at_633_nm": {"ε1": 9.4, "ε2": 21}, "interband_ε2": {"0.5 eV": 34, "0.75 eV": 17, "1 eV": 12, "1.25 eV": 11, "1.5 eV": 15, "2 eV": 22, "3 eV": 13, "5 eV": 9.7}, "colour_CIELAB": {"L*": 76, "a*": -1, "b*": 3, "C*": 4}, "sunlight_absorbed_by_an_opaque_piece_percent": 51, "daylight_through_a_10_nm_film_percent": 22, "width_of_hyperbolic_range_eV": 0.0, "absorption_of_a_small_sphere_in_water_um2_per_um3": {"400 to 700 nm": 14, "700 to 1350 nm": 5.7}, "mean_interband_ε2_from_800_to_2500_nm": 16}, "ground_state": {"method": "r²SCAN", "program": "dft", "energy_above_hull_meV_per_atom": 55, "magnetic_order": "none"}, "notes_on_the_results": {"notes": ["The free electrons' plasma energy is 3.31 eV (4.0 along a, 2.7 along b and 3.0 along c). The plasmon is given for light polarised along a, where the crystal conducts best. That polarisation's ε₁ first rises through zero at 1.01 eV, but with an ε₂ of 10 that is too damped to count as a plasmon. The lowest zero that is sharp, or has little loss, is the plasmon at 13.77 eV.", "Up to 8 eV, the mean ε₂ of the transitions between bands has a local peak of 22 at 2.0 eV. For light polarised along a, the ε₂ of the transitions between bands is already over 1 at 0.3 eV, the lowest energy that is looked at, so no onset is given. A clear window, in which it stays under 1 just above the plasmon, is looked for only where the plasmon lies under 5 eV.", "At 633 nm, by axis, ε is 2.0 + 29i along a, 5.9 + 14i along b and 20 + 21i along c. Depending on the polarisation, it reflects 59% along a, 42% along b and 51% along c, a contrast of 16 points by the unrounded values.", "Between 0.5 and 5 eV, a small sphere of it in water absorbs with its most prominent peak at 0.94 eV, where its cross-section for each volume is 7.7 μm² per μm³ and ε is −3.5 + 10i for the polarisation that absorbs most. By 5 eV that cross-section has risen further, to 55. The sphere's plasmon needs ε₁ near −3.5 and a small ε₂.", "From 3.19 eV to 4.73 eV, ε₁ is negative for one polarisation and positive for another, and that is the widest of several such stretches. But to count as hyperbolic it has to be larger in size than ε₂ in both, and no such range is 0.05 eV wide. Within that stretch it comes nearest at 3.84 eV, where ε is −1.4 + 13i along a, 1.5 + 11i along b and −0.43 + 13i along c."]}, "run_times": {"this_property": ["r²SCAN single point with independent-particle optics (7 atoms, 392 k-points, 196-point k-mesh for the optics, 109 bands, k·p interpolation between the k-points): 57 s on 4 vCPUs (AMD EPYC)."]}}